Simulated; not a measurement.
{"formula": "HoCr4Al8", "space_group": "I4/mmm", "property": "altermagnetism and spin splitting", "method": {"name": "r²SCAN", "program": "our DFT code", "known_error": "Its classing of a given order agreed with a second analysis for all 137 antiferromagnets in our tests, so it is as sure as the calculated order and structure."}, "notes": ["The class leaves out the moments of the 4f electrons that are held in the core, and so holds only while those have no order of their own.", "The remaining notes are on the crystal's structure and ground state.", "Ho is calculated as trivalent, with its 4f electrons held in the core, so their moment and levels are left out. Its PAW file is pslibrary's, regenerated with an added f projector that was set by agreement with VASP.", "r²SCAN can give a metal moments that are too large, or that the real one lacks, and can choose the wrong order."], "values": {"is_altermagnet_without_4f_moments": false, "largest_spin_moment_within_a_sphere_without_4f_moments_μB": 2.87, "best_other_order_less_best_altermagnet_meV_per_magnetic_atom": -205}, "structure": {"cell": {"a": 8.995, "c": 5.183}, "sites": [["Ho", "2a", 0, 0, 0], ["Cr", "8f", 0.25, 0.25, 0.25], ["Al", "8i", 0.3482, 0, 0], ["Al", "8j", 0.275, 0.5, 0]], "relaxed_in": "r²SCAN", "starting_structure": "a calculated one from the Materials Project"}, "ground_state": {"method": "r²SCAN", "program": "our DFT code", "energy_above_hull_meV_per_atom": 0, "magnetic_order_without_4f_moments": "antiferromagnetic"}, "notes_on_the_results": {"notes": ["In the calculated order, spins are opposed in all of the Cr–Cr pairs at 2.59 Å. The real crystal's pattern can be another.", "It isn't an altermagnet, since a translation takes one spin's atoms to the other's, which makes the two spins' bands the same at every k-point. Of the orders that were searched, the best altermagnet lies 205 meV per Cr higher. That compares the best order of each sort on the structure and k-points of the search's rougher runs, and so leaves out what each gains by relaxing."]}}